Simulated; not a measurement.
{"formula": "V4OF11", "space_group": "P-1", "property": "relaxed structure and formation energy", "method": {"name": "r²SCAN+U (U = 1 eV on V)", "program": "dft", "known_error": "On oxides and halides with a U in our tests, it missed measured formation enthalpies by 0.03 eV per atom and volumes by 1% on average. Its competing phases and elements may have used any of our builds. Put on one zero, their energies agreed within 0.13 meV per atom in nine of ten, but about one magnetic run in fifty ended in another state."}, "notes": ["A learned potential took the relaxation's first steps, and DFT finished it. No distortion of lower symmetry was looked for, except any that an order of spins or orbitals brings, so the crystal may be unstable against one.", "The hull is built from a list of measured and predicted phases of these elements, in the same method. Most of those were relaxed by a learned potential and then loosely by DFT, which in a few left the potential's cell as it was.", "The energies of the metals with a U, and of O₂, F₂ and Cl₂, each have a shift that is fitted to measured formation enthalpies.", "In our tests on fluorides of Cr and Co, the method favoured the metal's higher valence by about 0.2 eV per metal atom, which bears on the energy above the hull.", "A label such as V1 counts that element's sites, in the structure's order.", "The formation energy is relative to V's fitted energy, O₂'s fitted energy and F₂'s fitted energy.", "In our tests on five chlorides and bromides, the gap in r²SCAN with a U was up to 1.5 eV too narrow. We have tested no fluoride, whose gap may be several eV too narrow.", "r²SCAN+U can choose the wrong magnetic order, or give one to a crystal that really has none."], "caution": "Some of these results are doubtful; see the notes after them.", "structure": {"cell": {"a": 5.095, "b": 5.345, "c": 16.953, "alpha": 88.81, "beta": 81.85, "gamma": 61.47}, "sites": [["V", "1a", 0, 0, 0], ["V", "1g", 0, 0.5, 0.5], ["V", "2i", 0.2336, 0.3552, 0.1238], ["V", "2i", 0.2507, 0.8774, 0.625], ["V", "2i", 0.4958, 0.7443, 0.2503], ["O", "2i", 0.0947, 0.1766, 0.0841], ["F", "2i", 0.0117, 0.1779, 0.5622], ["F", "2i", 0.0171, 0.7032, 0.068], ["F", "2i", 0.0596, 0.9628, 0.2842], ["F", "2i", 0.0659, 0.4759, 0.7831], ["F", "2i", 0.0687, 0.6495, 0.5914], ["F", "2i", 0.4215, 0.7735, 0.9623], ["F", "2i", 0.4265, 0.5784, 0.1616], ["F", "2i", 0.4415, 0.0965, 0.6587], ["F", "2i", 0.4304, 0.286, 0.4653], ["F", "2i", 0.4867, 0.06, 0.188], ["F", "2i", 0.5051, 0.4308, 0.3133]], "relaxed_in": "r²SCAN+U (U = 1 eV on V)", "before_relaxation": {"source": "a calculated one from the Materials Project", "space_group": "P-1", "cell": {"a": 5.074, "b": 5.309, "c": 16.93, "alpha": 88.59, "beta": 81.5, "gamma": 62.05}, "sites": [["V", "1a", 0, 0, 0], ["V", "1g", 0, 0.5, 0.5], ["V", "2i", 0.2325, 0.3547, 0.1238], ["V", "2i", 0.2529, 0.8779, 0.6254], ["V", "2i", 0.4935, 0.7429, 0.2493], ["O", "2i", 0.0925, 0.1698, 0.0836], ["F", "2i", 0.0011, 0.1944, 0.5622], ["F", "2i", 0.015, 0.699, 0.0668], ["F", "2i", 0.0548, 0.9724, 0.2828], ["F", "2i", 0.0644, 0.4768, 0.783], ["F", "2i", 0.0754, 0.657, 0.5911], ["F", "2i", 0.4213, 0.7765, 0.9628], ["F", "2i", 0.4264, 0.58, 0.1596], ["F", "2i", 0.4335, 0.0952, 0.6598], ["F", "2i", 0.4382, 0.2731, 0.4663], ["F", "2i", 0.4885, 0.0576, 0.1879], ["F", "2i", 0.4943, 0.4405, 0.3123]]}}, "values": {"formation_energy_eV_per_atom": -3.116, "energy_above_hull_meV_per_atom": 0, "band_gap_eV": 1.12, "density_g_per_cm3": 3.55, "volume_Å3_per_atom": 12.53, "magnetic_order": "ferromagnetic", "kind_of_order_is_decided_in_this_method": false, "net_moment_μB_per_formula_unit": 7.0, "dimensions_of_bonding": 3, "is_polar": false, "nearest_neighbours_Å": {"V–O": 1.63, "V–F": 1.9}, "neighbours": {"V1": "4 F (2 at 1.91 and 2 at 1.92 Å) and 2 O at 1.96 Å [VF₄O₂ octahedron]", "V2, V4 and V5": "6 F at 1.90 to 1.98 Å [VF₆ octahedron]", "V3": "1 O at 1.63 Å and 5 F at 1.92 to 2.03 Å [VOF₅ octahedron, uneven bonds, angles 82 to 99°]", "O": "2 V at 1.63 and 1.96 Å (158° apart)", "F1, F2, F3, F4, F5, F6, F7, F8, F9, F10 and F11": "2 V at 1.90 to 2.03 Å (141 to 153° apart)"}, "shortest_distances_of_other_pairs_Å": {"V–V": 3.53}, "lowest_mixture_of_other_formulas": [{"formula": "VF3", "space_group": "R-3c", "share_of_atoms": 0.5, "formation_energy_eV_per_atom": -3.192}, {"formula": "V2OF5", "space_group": "C2", "share_of_atoms": 0.5, "formation_energy_eV_per_atom": -3.04, "structure_is_from": "the Materials Project"}], "energy_above_that_mixture_meV_per_atom": 0}, "notes_on_the_results": {"notes": ["Through its 2 O and 4 F, V1 shares corners with 6 V (V–O/F–V 150 to 158°). Through their 6 F, V2, V4 and V5 each share corners with 6 V (V–F–V 141 to 147°). Through its 1 O and 5 F, V3 shares corners with 6 V (V–O/F–V 141 to 158°).", "Without a learned potential's first steps, DFT ends in a similar structure, which isn't clearly lower.", "Another structure of this formula, one from the Materials Project in space group P1, lies 1 meV per atom below the crystal, which counts as a tie, and has nearly the same volume.", "The magnetic order is undecided, since the lowest states are too close to rank with confidence.", "Occupations of the d shells' natural orbitals, out of 1 for each spin, with U = 1 eV on V: V1, majority 0.93, 0.92, 0.22 × 2, 0.14 and minority 0.21, 0.19, 0.09, 0.08 × 2; V2, majority 0.98 × 2, 0.22, 0.17, 0.14 and minority 0.18, 0.16, 0.09, 0.07, 0.06; V3, majority 0.98, 0.36, 0.34, 0.30, 0.19 and minority 0.28, 0.19, 0.18 × 2, 0.07; V4, majority 0.98 × 2, 0.22, 0.18, 0.14 and minority 0.18, 0.16, 0.09, 0.07, 0.06. Other sites are left out.", "The electrons with a U may settle in several states, and this is the lowest that a search found in this cell.", "Whether the band gap is direct is left open, since the calculated cell is nearly 4 copies of a smaller one, whose bands it folds together."]}, "run_times": {"relaxation_and_ground_state": ["The learned potential PET-OMat, first guess at the structure, which DFT may not use (32 atoms): 15 s on 4 vCPUs (AMD EPYC).", "r²SCAN+U single point, 6 runs (32 atoms, spin-polarised): from 23 s (16 k-points, light settings) to 99 s (30 k-points) on 4 vCPUs, summing to 4.5 min.", "r²SCAN+U single point, 4 runs (32 atoms, spin-polarised): from 4 s (30 k-points) to 6 s (112 k-points) on one H100 GPU, summing to 21 s.", "r²SCAN+U single point, 4 runs (32 atoms, spin-polarised): from 20 s (16 k-points, light settings) to 2.0 min (128 k-points) on 16 vCPUs, summing to 5.5 min.", "r²SCAN+U search for the lowest filling of the orbitals, 4 runs (32 atoms, 9 k-points, spin-polarised, light settings): 2.0 to 13 min each on 4 vCPUs, summing to 26 min.", "r²SCAN+U relaxation, 6 runs (spin-polarised): from 29 s (32 atoms, 16 k-points, 7 steps) to 6.0 min (64 atoms, 64 k-points, 6 steps) on 16 vCPUs (AMD EPYC), summing to 14 min.", "r²SCAN+U relaxation (64 atoms, 64 k-points, spin-polarised, 6 steps): 18 s on one H100 GPU.", "r²SCAN+U single point, 143 runs: from 8 s (32 atoms, 30 k-points, light settings) to 7.2 min (64 atoms, 64 k-points, spin-polarised) on 16 vCPUs, summing to 1.8 h.", "r²SCAN+U relaxation, 9 runs (spin-polarised): from 36 s (64 atoms, 12 k-points, 7 steps) to 4.2 min (32 atoms, 30 k-points, 11 steps) on 16 vCPUs, summing to 15 min.", "r²SCAN+U single point with band energies (32 atoms, 128 k-points, bands at 68 k-points, spin-polarised): 49 s on 16 vCPUs (AMD EPYC).", "r²SCAN+U single point with band energies (32 atoms, 128 k-points, bands at 22 k-points, spin-polarised): 4 s on one H100 GPU.", "Together these used 41 vCPU-hours and 43 s of an H100."]}}